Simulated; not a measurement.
{"formula": "Zr3ZnC", "space_group": "Cmmm", "property": "relaxed structure and formation energy", "method": {"name": "r²SCAN", "program": "dft", "known_error": "On alloys and other crystals with few anions or none in our tests, it missed measured formation enthalpies by 0.05 eV per atom and volumes by 1.5% on average. Its competing phases and elements may have used any of our builds. Put on one zero, their energies agreed within 0.13 meV per atom in nine of ten, but about one magnetic run in fifty ended in another state."}, "notes": ["A learned potential took the relaxation's first steps, and DFT finished it. No distortion of lower symmetry was looked for, except any that an order of spins or orbitals brings, so the crystal may be unstable against one.", "The hull is built from a list of measured and predicted phases of these elements, in the same method. Most of those were relaxed by a learned potential and then loosely by DFT, which in a few left the potential's cell as it was.", "In our tests the cohesive energies of 22 transition metals missed by 0.4 eV per atom on average, and a compound carries its elements' errors in proportion.", "The states at the Fermi level are averaged over about 0.1 eV.", "A label such as Zr1 counts that element's sites, in the structure's order.", "The formation energy is relative to ω-Zr (lower in r²SCAN than its usual form), hcp Zn and graphite."], "values": {"formation_energy_eV_per_atom": -0.512, "energy_above_hull_meV_per_atom": 82, "cohesive_energy_eV_per_atom": 5.74, "band_gap_eV": 0.0, "states_at_fermi_level_per_eV_per_atom": 0.54, "unenhanced_sommerfeld_coefficient_mJ_per_K2_per_mol_of_atoms": 1.26, "density_g_per_cm3": 6.4, "volume_Å3_per_atom": 18.23, "magnetic_order": "none", "dimensions_of_bonding": 3, "is_polar": false, "nearest_neighbours_Å": {"Zr–C": 2.27, "Zr–Zn": 2.89}, "neighbours": {"Zr1": "2 C at 2.33 Å (147° apart), 2 Zn at 2.91 Å and 10 Zr (4 at 3.21, 4 at 3.29 and 2 at 3.35 Å)", "Zr2": "2 C at 2.27 Å (95° apart), 3 Zn (2 at 2.89 and 1 at 3.16 Å) and 9 Zr at 3.07 to 3.46 Å", "Zn1": "8 Zr at 2.89 Å [cube]", "Zn2": "8 Zr (4 at 2.91 and 4 at 3.16 Å)", "C": "6 Zr (4 at 2.27 and 2 at 2.33 Å) [CZr₆ octahedron, angles 85 to 95°]"}, "shortest_distances_of_other_pairs_Å": {"Zn–Zn": 3.35}, "lowest_mixture_of_other_formulas": [{"formula": "Zr2C", "space_group": "Fd-3m", "share_of_atoms": 0.6, "formation_energy_eV_per_atom": -0.741, "structure_is_by_analogy": true}, {"formula": "ZrZn", "space_group": "Pm-3m", "share_of_atoms": 0.4, "formation_energy_eV_per_atom": -0.322, "structure_is_from": "the Materials Project"}], "energy_above_that_mixture_meV_per_atom": 61}, "structure": {"cell": {"a": 8.91, "b": 12.206, "c": 3.352}, "sites": [["Zr", "4i", 0, 0.3049, 0], ["Zr", "8q", 0.194, 0.1312, 0.5], ["Zn", "2a", 0, 0, 0], ["Zn", "2c", 0.5, 0, 0.5], ["C", "4e", 0.25, 0.25, 0]], "relaxed_in": "r²SCAN", "before_relaxation": {"source": "a calculated one from the Alexandria database", "space_group": "Cmmm", "cell": {"a": 8.945, "b": 12.306, "c": 3.36}, "sites": [["Zr", "4i", 0, 0.3034, 0], ["Zr", "8q", 0.1954, 0.1314, 0.5], ["Zn", "2a", 0, 0, 0], ["Zn", "2c", 0.5, 0, 0.5], ["C", "4e", 0.25, 0.25, 0]]}}, "notes_on_the_results": {"notes": ["The crystal lies 82 meV per atom above another structure of this formula, one from Alexandria in space group Cmcm. That structure has a formation energy of −0.595 eV per atom and 17.7 Å³ per atom, and is listed with 10 atoms in its primitive cell. On its own mesh of k-points, that structure's gap is zero in r²SCAN.", "No lower state came from starting with parallel spins."]}, "run_times": {"relaxation_and_ground_state": ["The learned potential PET-MAD, first guess at the structure, which DFT may not use (10 atoms): 16 s on 4 vCPUs (Intel Xeon).", "r²SCAN single point, 5 runs (10 atoms): from 6 s (180 k-points, light settings) to 30 s (180 k-points, spin-polarised, light settings) on 4 vCPUs, summing to 80 s.", "r²SCAN relaxation (10 atoms, 192 k-points, 6 steps): 10 s on 16 vCPUs (AMD EPYC).", "r²SCAN single point with band energies (10 atoms, 288 k-points, bands at 210 k-points): 11 s on 16 vCPUs (Intel Xeon).", "Together these used 12 vCPU-minutes."]}}